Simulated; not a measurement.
{"formula": "LaSc5Sb6", "space_group": "C2/m", "property": "optical response and colour of a metal", "method": {"name": "r²SCAN+rVV10", "program": "dft", "known_error": "In our tests on 21 metals, its reflectance near 633 nm missed the measured one by 4 percentage points in the median, but by 19 to 28 in copper, TiN and AuAl₂, and in an earlier test by 38 in VN."}, "notes": ["The spectrum is that of independent particles, without local fields or spin–orbit coupling. The free electrons' damping isn't calculated, but taken as 0.1 eV. The transitions between bands are smeared by 0.1 eV, and their lifetimes, which would smooth peaks and dips, are left out.", "A reflectance is a flat surface's at normal incidence, and the colour is that of its mirror reflection in daylight. They and ε are means over polarisations. The film is free-standing and has that mean ε, and the sunlight is AM1.5G. The sphere is far smaller than the wavelength, and a value for a range is a mean over photon energy.", "r²SCAN+rVV10 misplaces the f levels of La, so the transitions from or to them are unreliable.", "The lowest plasmon is taken as the first energy at which ε₁ rises through zero with an ε₂ under 2, or under 5 if that zero is sharp. The strongest peak of energy loss can lie far higher. Over 8 eV ε₁ often grazes zero, so the plasmon can be many eV wide, and another zero could have counted. Its energy hasn't been tested against measurement."], "values": {"unscreened_plasma_energy_of_free_electrons_eV": 2.43, "polarisation_of_plasmon_and_onset": "none, as they are those of the mean ε", "lowest_plasmon_eV": 15.08, "interband_onset_eV": null, "reflectance_percent": {"450 nm": 43, "550 nm": 43, "633 nm": 44, "650 nm": 44}, "permittivity_at_633_nm": {"ε1": 8.1, "ε2": 15}, "interband_ε2": {"0.5 eV": 3.5, "0.75 eV": 3.5, "1 eV": 16, "1.25 eV": 17, "1.5 eV": 16, "2 eV": 15, "3 eV": 13, "5 eV": 8.5}, "colour_CIELAB": {"L*": 72, "a*": 0, "b*": 0, "C*": 0}, "sunlight_absorbed_by_an_opaque_piece_percent": 56, "daylight_through_a_10_nm_film_percent": 29, "width_of_hyperbolic_range_eV": 0.0, "absorption_of_a_small_sphere_in_water_um2_per_um3": {"400 to 700 nm": 13, "700 to 1350 nm": 4.5}, "mean_interband_ε2_from_800_to_2500_nm": 12}, "structure": {"cell": {"a": 7.322, "b": 12.689, "c": 7.338, "beta": 109.66}, "sites": [["La", "2a", 0, 0, 0], ["Sc", "2d", 0, 0.5, 0.5], ["Sc", "4g", 0, 0.3314, 0], ["Sc", "4h", 0, 0.1597, 0.5], ["Sb", "4i", 0.2654, 0, 0.7443], ["Sb", "8j", 0.2374, 0.3249, 0.7381]], "relaxed_in": "r²SCAN+rVV10", "starting_structure": "a calculated one from the Alexandria database"}, "ground_state": {"method": "r²SCAN+rVV10", "program": "dft", "energy_above_hull_meV_per_atom": 34, "magnetic_order": "none"}, "notes_on_the_results": {"notes": ["The mean ε₁ first rises through zero at 0.55 eV, but with an ε₂ of 6.1 that is too damped to count as a plasmon. The lowest zero that is sharp, or has little loss, is the plasmon at 15.08 eV.", "Up to 8 eV, the mean ε₂ of the transitions between bands has a local peak of 17 at 1.2 eV. It is already over 1 at 0.3 eV, the lowest energy that is looked at, so no onset is given. A clear window, in which it stays under 1 just above the plasmon, is looked for only where the plasmon lies under 5 eV.", "Between 0.5 and 5 eV, a small sphere of it in water absorbs with its most prominent peak at 0.53 eV, where its cross-section for each volume is 7.8 μm² per μm³ and ε is −1.2 + 6.3i for the polarisation that absorbs most. By 5 eV that cross-section has risen further, to 58. The sphere's plasmon needs ε₁ near −3.5 and a small ε₂.", "From 3.80 eV to 4.08 eV, ε₁ is negative for one polarisation and positive for another, and that is the widest of several such stretches. But to count as hyperbolic it has to be larger in size than ε₂ in both, and no such range is 0.05 eV wide. Within that stretch it comes nearest at 4.00 eV, where ε is −0.48 + 10i nearly perpendicular to the ab plane and 0.48 + 9.8i at 4° from a."]}, "run_times": {"this_property": ["r²SCAN+rVV10 single point with independent-particle optics (12 atoms, 192 k-points, 205 bands, k·p interpolation between the k-points): 96 s on 16 vCPUs (Intel Xeon)."]}}